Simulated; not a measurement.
{"formula": "VMoN2", "space_group": "P6_3/mmc", "property": "relaxed structure and formation energy", "method": {"name": "r²SCAN", "program": "dft", "known_error": "On magnetic metals in our tests, it missed measured formation enthalpies by 0.08 eV per atom and volumes by 2% on average. Its competing phases and elements may have used any of our builds. Put on one zero, their energies agreed within 0.13 meV per atom in nine of ten, but about one magnetic run in fifty ended in another state."}, "notes": ["A learned potential took the relaxation's first steps, and DFT finished it. No distortion of lower symmetry was looked for, except any that an order of spins or orbitals brings, so the crystal may be unstable against one.", "The hull is built from a list of measured and predicted phases of these elements, in the same method. Most of those were relaxed by a learned potential and then loosely by DFT, which in a few left the potential's cell as it was.", "In our tests the cohesive energies of 22 transition metals missed by 0.4 eV per atom on average, and a compound carries its elements' errors in proportion.", "The states at the Fermi level are averaged over about 0.1 eV.", "The formation energy is relative to bcc V, bcc Mo and N₂ molecules.", "Our list of phases has no other structure of this formula, so none was compared.", "r²SCAN can give a metal moments that are too large, or that the real one lacks, and can choose the wrong order."], "caution": "Some of these results are doubtful; see the notes after them.", "values": {"formation_energy_eV_per_atom": -0.912, "energy_above_hull_meV_per_atom": 38, "cohesive_energy_eV_per_atom": 5.88, "band_gap_eV": 0.0, "states_at_fermi_level_per_eV_per_atom": 0.36, "unenhanced_sommerfeld_coefficient_mJ_per_K2_per_mol_of_atoms": 0.84, "density_g_per_cm3": 7.64, "volume_Å3_per_atom": 9.5, "magnetic_order": "antiferromagnetic", "kind_of_order_is_decided_in_this_method": true, "net_moment_μB_per_formula_unit": 0.0, "dimensions_of_bonding": 3, "is_polar": false, "nearest_neighbours_Å": {"V–N": 2.12, "Mo–N": 2.14}, "neighbours": {"V": "6 N at 2.12 Å, 2 Mo at 2.71 Å and 6 V at 2.84 Å [VN₆ octahedron, angles 84 to 96°]", "Mo": "6 N at 2.14 Å, 2 V at 2.71 Å and 6 Mo at 2.84 Å [MoN₆ trigonal prism]", "N": "3 V at 2.12 Å and 3 Mo at 2.14 Å"}, "lowest_mixture_of_other_formulas": [{"formula": "VN", "space_group": "P-6m2", "share_of_atoms": 0.5, "formation_energy_eV_per_atom": -1.355, "structure_is_from": "the Materials Project"}, {"formula": "Mo5N6", "space_group": "P6_3/mcm", "share_of_atoms": 0.458, "formation_energy_eV_per_atom": -0.595, "structure_is_by_analogy": true}, {"formula": "Mo", "share_of_atoms": 0.042}], "energy_above_that_mixture_meV_per_atom": 38}, "structure": {"cell": {"a": 2.845, "c": 10.847}, "sites": [["V", "2a", 0, 0, 0], ["Mo", "2b", 0, 0, 0.25], ["N", "4f", "1/3", "2/3", 0.1238]], "relaxed_in": "r²SCAN", "before_relaxation": {"source": "a guess, made by putting other elements into another crystal's structure, and relaxing or resizing it with learned potentials", "space_group": "P6_3/mmc", "cell": {"a": 2.826, "c": 10.908}, "sites": [["V", "2a", 0, 0, 0], ["Mo", "2b", 0, 0, 0.25], ["N", "4f", "1/3", "2/3", 0.124]]}}, "notes_on_the_results": {"notes": ["Through its 6 N, V shares faces with 2 Mo, edges with 6 V, and corners with 12 Mo. Through its 6 N, Mo shares faces with 2 V, edges with 6 Mo, and corners with 12 V.", "The relaxed crystal is itself among the listed phases, one built by analogy with a form of MnMoN₂.", "In its magnetic order, a distortion shifts atoms by up to 0.01 Å, which is averaged out in the structure that is given."]}, "run_times": {"relaxation_and_ground_state": ["The learned potential PET-OMat, first guess at the structure, which DFT may not use (8 atoms): 10 s on 4 vCPUs (AMD EPYC).", "r²SCAN single point, 9 runs: from 5 s (8 atoms, 784 k-points, light settings) to 62 s (16 atoms, 392 k-points, spin-polarised, light settings) on 4 vCPUs (AMD EPYC), summing to 2.4 min.", "r²SCAN single point, 8 runs (spin-polarised): from 11 s (16 atoms, 392 k-points, light settings) to 42 s (16 atoms, 900 k-points) on 16 vCPUs (AMD EPYC), summing to 3.0 min.", "r²SCAN relaxation, 9 runs (spin-polarised): from 9 s (8 atoms, 676 k-points, 6 steps) to 43 s (16 atoms, 900 k-points, 6 steps) on 16 vCPUs (AMD EPYC), summing to 3.2 min.", "r²SCAN single point with band energies (16 atoms, 900 k-points, bands at 264 k-points, spin-polarised): 37 s on 16 vCPUs (AMD EPYC).", "Together these used 2.0 vCPU-hours."]}}